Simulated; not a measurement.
{"formula": "Sr2Ni15Zn2", "space_group": "R-3m", "property": "orbital make-up of the electronic states", "method": {"name": "r²SCAN, with Löwdin's projections of the states", "program": "our DFT code", "known_error": "In our tests on 61 crystals, our DFT code and VASP agreed within 0.05 eV on a centre and 1 point on a share nine times in ten, but another choice of orbitals often changes a share by 10 to 60% of itself, and typically moves a centre by 0.1 eV, or by 0.3 for an early metal's d and 0.7 for a metal's p."}, "notes": ["Our DFT code projects the states on free atoms' orbitals, made orthogonal by Löwdin's method, and our own script averages over energy, so counts and shares are approximate.", "A shell's centre is the mean energy of the middle 80% of its filled states, over all its element's atoms, and its marks are the means around their 10% and 90% points. Its count includes its share of the bonds, so a formally empty shell has one too.", "In our tests against measurement (in arXiv:1505.05245 and arXiv:2007.11150), r²SCAN put the d states of Zn and Cd 1.6 to 3.2 eV too high.", "Energies are from the Fermi level, and states are counted down to −12 eV, or −17 for Zn 3d. A shell may have gaps between its marks, so its centre is a mean and needn't be a level. Weight in a distant band can pull a mark far out, and the centre too.", "Densities of states are of both spins, and are converged to about 5%, except beside narrow peaks and in dips. Those at the Fermi level are averaged over about 0.1 eV, so beside a steep edge they take in its tail.", "The rest of the states lies in shells that aren't named, such as most elements' outer s, or in no orbital, as between the atoms. Most metals' empty p shells aren't projected on, so their neighbours' counts and shares take in part of that weight.", "The empty d shell of Sr is projected on for the shares, and not for the counts.", "The d shell of Sr is wide enough to take in part of the neighbours' states, so its weight at the Fermi level can be too high.", "The remaining notes are on the crystal's structure and ground state.", "r²SCAN can give a metal moments that are too large, or that the real one lacks, and can choose the wrong order."], "values": {"filled_shells": {"Ni 3d": {"electrons_per_atom": 8.9, "centre_eV": -1.94, "lower_mark_eV": -3.6, "upper_mark_eV": -0.6}, "Zn 3d": {"electrons_per_atom": 10.0, "centre_eV": -7.55, "lower_mark_eV": -7.9, "upper_mark_eV": -7.0}}, "states_at_the_fermi_level_per_eV_per_atom": 1.0, "mean_states_per_eV_per_atom_in_ranges_from_the_fermi_level": {"−1.5 to 0 eV": 1.95, "−0.3 to 0 eV": 1.06, "0 to 0.3 eV": 0.79, "0 to 1.5 eV": 0.54}, "shares_at_the_fermi_level_percent": {"Ni 3d": 86, "Sr 4d": 2, "the rest": 11}, "states_at_the_fermi_level_per_eV_per_atom_of_its_element": {"Sr 4d": 0.22, "Ni 3d": 1.09, "Zn 3d": 0.013}}, "structure": {"cell": {"a": 8.423, "c": 12.116}, "sites": [["Sr", "6c", 0, 0, 0.349], ["Ni", "9d", 0.5, 0, 0.5], ["Ni", "18f", 0.2872, 0, 0], ["Ni", "18h", 0.1624, 0.8376, 0.1776], ["Zn", "6c", 0, 0, 0.1002]], "relaxed_in": "r²SCAN", "starting_structure": "a calculated one from the Alexandria database"}, "ground_state": {"method": "r²SCAN", "program": "our DFT code", "energy_above_hull_meV_per_atom": 47, "magnetic_order": "ferromagnetic"}, "notes_on_the_results": {"notes": ["Within 1.5 eV of the Fermi level the density of states, per eV and atom and averaged over about 0.1 eV, is highest (2.57) at −1.25 eV. Within 1.5 eV of the Fermi level it is lowest (0.32) at +1.25 eV."]}, "run_times": {"this_property": ["Our DFT code, r²SCAN single point with density of states, 2 runs (19 atoms, 6×6×6 k-mesh, 11×11×11 k-mesh for the density of states, spin-polarised): 4.4 to 4.8 min each on 16 vCPUs (Intel Xeon).", "Of these, the runs added for the analysis of the shells (methods run: r²SCAN) used 70 vCPU-minutes.", "Of these, the runs added for the analysis of the Fermi level (methods run: r²SCAN) used 77 vCPU-minutes.", "A calculation may also rest on runs that weren't added for it."]}}